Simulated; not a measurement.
{"formula": "CuAlSe2", "space_group": "P-4m2", "property": "infrared spectrum", "method": {"name": "r²SCAN+rVV10, from the harmonic vibrations at Γ and the Born charges, with the response to a field in r²SCAN", "program": "dft", "known_error": "In our tests of r²SCAN on 200 measured infrared and Raman lines of 41 crystals, half of the frequencies were within 1.6% and nine in ten within 7%, soft ones worst, but no intensity was compared with a measurement."}, "notes": ["By symmetry, the optical modes are A1, seen in Raman spectra alone; and 2B2 + 3E, seen in both Raman and infrared spectra.", "Only a few kinds of bond are examined in naming a mode's motion, so it may also stretch others.", "The lines are at their harmonic, transverse frequencies. Stability away from Γ wasn't calculated. Intensities are areas, averaged over directions and for a mole of the formula as it's written. A relative one has the largest as 100, and is null where symmetry forbids the line. Brackets give the direction of the field that is absorbed. Only the main shares of the kinetic energy are given.", "The remaining notes are on the crystal's structure and ground state.", "r²SCAN+rVV10 puts Cu's and Ag's filled d levels too high, so such a compound's gap is typically 0.6 to 1.1 eV too narrow, and can close."], "structure": {"cell": {"a": 3.868, "c": 5.691}, "sites": [["Cu", "1a", 0, 0, 0], ["Al", "1b", 0.5, 0.5, 0], ["Se", "2g", 0, 0.5, 0.2667]], "relaxed_in": "r²SCAN+rVV10", "starting_structure": "a calculated one from the Alexandria database"}, "values": {"infrared_active_lines": 5, "strongest_line_cm-1": 295, "its_intensity_km_per_mol": 723, "total_intensity_km_per_mol": 895, "highest_polar_longitudinal_frequency_cm-1": 388, "lines": [{"frequency_cm-1": 50, "symmetry": "E (⊥ c)", "relative_intensity": 0, "raman_active": true, "kinetic_energy": "Se 61%, Cu 33%"}, {"frequency_cm-1": 150, "symmetry": "B2 (∥ c)", "relative_intensity": 0, "raman_active": true, "kinetic_energy": "Cu 73%, Se 16%", "motion": "stretches Cu–Se"}, {"frequency_cm-1": 168, "symmetry": "E (⊥ c)", "relative_intensity": 14, "raman_active": true, "kinetic_energy": "Se 58%, Cu 40%", "motion": "stretches Cu–Se"}, {"frequency_cm-1": 205, "symmetry": "A1", "relative_intensity": null, "raman_active": true, "kinetic_energy": "Se 100%"}, {"frequency_cm-1": 295, "symmetry": "E (⊥ c)", "relative_intensity": 100, "raman_active": true, "kinetic_energy": "Al 81%, Se 17%", "motion": "stretches Al–Se"}, {"frequency_cm-1": 377, "symmetry": "B2 (∥ c)", "relative_intensity": 10, "raman_active": true, "kinetic_energy": "Al 78%, Se 20%", "motion": "stretches Al–Se"}]}, "ground_state": {"method": "r²SCAN+rVV10", "program": "dft", "energy_above_hull_meV_per_atom": 100, "magnetic_order": "none"}, "notes_on_the_results": {"notes": ["The Born charges, as means over directions and each element's atoms, are 0.45 for Cu, 2.42 for Al and −1.43 for Se. A line's dipole needn't follow from the mean Born charges, since their principal values run from 1.20 to 3.03 for Al and from −2.03 to −0.81 for Se.", "The remaining notes are on the crystal's structure and ground state.", "The crystal lies 100 meV per atom above another structure of this formula, a measured one (COD 1542202) in space group I-42d."]}, "run_times": {"this_property": ["r²SCAN+rVV10 finite-difference Γ-point phonons with their ground state (4 atoms, 245 k-points): 12 s on 16 vCPUs (AMD EPYC).", "r²SCAN DFPT permittivity and Born charges with their ground state (4 atoms, 245 k-points, 700-point k-mesh for the density and further k-points of its own for the field's response): 35 s on 4 vCPUs (AMD EPYC).", "Together these used 5.5 vCPU-minutes."]}}